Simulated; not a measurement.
{"formula": "MnCo5", "space_group": "P4/mmm", "property": "plasma frequency and Fermi velocity", "method": {"name": "r²SCAN", "program": "The DFT code and BoltzTraP2 26.3.1", "known_error": "In our tests on 28 metals, its plasma frequencies missed the measured ones by 13% in the median and were mostly too high, most of all in the magnets Fe and FeSn, at 1.7 and 2.6 times the measured."}, "notes": ["BoltzTraP2 interpolated the bands from 676 irreducible k-points. The sums over the Fermi surface are at 300 K, without spin–orbit coupling. The plasma frequency is Drude's, unscreened. All electrons are taken to have one mean free path λ, which isn't calculated. Correlations that make electrons heavier are left out.", "These are the figures of the magnetic order that is given, and can change much with that order.", "The remaining notes are on the crystal's structure and ground state.", "r²SCAN puts the magnetic metals Cr, Fe and Co too low in energy beside many of their compounds, so one that has been made can seem unstable, most of all where that element is among its competing phases.", "r²SCAN can give a metal moments that are too large, or that the real one lacks, and can choose the wrong order."], "caution": "The crystal's structure or ground state is in some doubt; see the notes after the results.", "values": {"plasma_frequency_eV": 6.14, "rms_fermi_velocity_1e5_m_per_s": 4.14, "resistivity_times_mean_free_path_1e-16_ohm_m2": 7.69, "lowest_plasma_frequency_eV": 6.11, "highest_plasma_frequency_eV": 6.2, "resistivity_times_mean_free_path_along_best_axis_1e-16_ohm_m2": 6.93, "resistivity_times_mean_free_path_along_worst_axis_1e-16_ohm_m2": 9.87, "spin_polarisation_of_current_percent": 63}, "structure": {"cell": {"a": 2.824, "c": 8.549}, "sites": [["Mn", "1a", 0, 0, 0], ["Co", "1d", 0.5, 0.5, 0.5], ["Co", "2g", 0, 0, 0.3367], ["Co", "2h", 0.5, 0.5, 0.1776]], "relaxed_in": "r²SCAN", "starting_structure": "a calculated one from the Alexandria database"}, "ground_state": {"method": "r²SCAN", "program": "dft", "energy_above_hull_meV_per_atom": 6, "magnetic_order": "ferromagnetic"}, "notes_on_the_results": {"notes": ["The plasma frequency is 6.11 eV in the ab plane and 6.20 along c, with a root mean square of 6.14.", "The resistivity times λ is 6.93 × 10⁻¹⁶ Ω m² in the ab plane and 9.87 along c, with a harmonic mean of 7.69.", "The mean plasma frequency is 5.54 eV for the majority spin and 2.66 eV for the minority spin, which add in squares. In these sums the two spins have 0.14 and 0.82 states per eV and atom, with root-mean-square velocities of 9.92 and 1.93 × 10⁵ m/s. With one relaxation time, the current's spin polarisation is 63%, in favour of the majority spin.", "The remaining notes are on the crystal's structure and ground state.", "The crystal's relaxation moved far from the starting structure."]}, "run_times": {"this_property": ["r²SCAN single point with band energies (6 atoms, 1,296 k-points, bands at 115 k-points, spin-polarised): 30 s on 4 vCPUs (AMD EPYC).", "r²SCAN single point with band energies, 5 runs (6 atoms, 1,296 k-points, spin-polarised): from 11 s (bands at 270 k-points) to 18 s (bands at 338 k-points) on 16 vCPUs (AMD EPYC), summing to 68 s.", "BoltzTraP2, band interpolation and Boltzmann transport, 3 runs (6 atoms, 13 bands): from 29 s (676 irreducible k-points) to 36 s (115 irreducible k-points) on 4 vCPUs (AMD EPYC), summing to 99 s.", "Together these used 27 vCPU-minutes."]}}